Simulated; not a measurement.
{"formula": "K2PdSe10", "space_group": "Pbam", "property": "relaxed structure and ground state", "method": {"name": "optB86b-vdW", "program": "VASP 6.6.1", "in_general": "The crystal is relaxed with density functional theory in VASP, a plane-wave PAW code, using optB86b-vdW, a nonlocal van der Waals functional, with spin. DFT starts from a learned potential's guess (PET-MAD or PET-OMat) where that lies near the starting structure, and from the starting structure too where the guess goes far. A few collinear magnetic orders are tried wherever a moment survives, and the relaxation keeps the starting symmetry unless such an order lowers it. All this is at 0 K, for perfectly ordered crystals, without zero-point energy, spin–orbit coupling or a Hubbard U. VASP gives the energies, forces and stresses, and our own optimiser moves the atoms and the cell, with the stress corrected for the finite cutoff."}, "structure": {"cell": {"a": 8.254, "b": 16.359, "c": 11.003}, "sites": [["K", "4g", 0.2234, 0.1245, 0], ["K", "4h", 0.2375, 0.3871, 0.5], ["Pd", "4e", 0, 0, 0.2518], ["Se", "4g", 0.1459, 0.4131, 0], ["Se", "4h", 0.1675, 0.1769, 0.5], ["Se", "8i", 0.0308, 0.8515, 0.2352], ["Se", "8i", 0.1522, 0.6537, 0.331], ["Se", "8i", 0.1968, 0.3228, 0.1676], ["Se", "8i", 0.2041, 0.5151, 0.2672]], "relaxed_in": "optB86b-vdW", "starting_structure": "a measured one from the Crystallography Open Database", "before_relaxation": {"space_group": "Pbam", "cell": {"a": 8.293, "b": 16.432, "c": 10.987}, "sites": [["K", "4g", 0.2224, 0.1256, 0], ["K", "4h", 0.2329, 0.3881, 0.5], ["Pd", "4e", 0, 0, 0.2515], ["Se", "4g", 0.1464, 0.4106, 0], ["Se", "4h", 0.1729, 0.1763, 0.5], ["Se", "8i", 0.0353, 0.8535, 0.2322], ["Se", "8i", 0.1555, 0.6524, 0.3329], ["Se", "8i", 0.1992, 0.3249, 0.1666], ["Se", "8i", 0.2083, 0.5175, 0.2692]]}}, "values": {"volume_Å3_per_atom": 28.57, "density_g_per_cm3": 4.36, "formation_energy_eV_per_atom": -0.379, "band_gap_eV": 0.58, "least_direct_gap_eV": 0.58, "magnetic_order": "none"}, "measured": ["The calculation began from the structure of COD 8107492 (Kim, Zeitschrift für Kristallographie - New Crystal Structures, 2023, doi:10.1515/ncrs-2023-0081)."], "notes_on_the_results": {"notes": ["Relaxed K₂PdSe₁₀: space group Pbam, 52 atoms in the primitive cell, 28.57 Å³ per atom, 4.36 g/cm³", "Neighbours: K1 and K2 have 10 Se at 3.32 to 3.82 Å [2 more Se at 4.34 to 4.41 Å]. Pd has 4 Se (2 at 2.45 and 2 at 2.46 Å) [PdSe₄ square]. Se1, Se2, Se4 and Se5 have 2 Se at 2.40 to 2.41 Å (100 to 106° apart) and 2 K at 3.49 to 3.82 Å. Se3 and Se6 have 1 Se at 2.41 Å, 1 Pd at 2.45 to 2.46 Å (Se–Se–Pd 107 to 108°) and 2 K at 3.32 to 3.53 Å. The shortest K–Pd distance is 3.90 Å.", "DFT ends in this structure both from the starting structure and from a learned potential's guess.", "Formation energy: −0.379 eV per atom, from bcc K (space group Im-3m), fcc Pd (space group Fm-3m, ferromagnetic in optB86b-vdW, unlike the real metal) and trigonal Se (space group P3_121).", "Magnetism: no moments survive from a start with parallel spins.", "Band gap (optB86b-vdW): 0.58 eV, direct, at Γ."]}, "run_times": {"this_calculation": ["The learned potential PET-MAD, first guess at the structure, which DFT may not use (52 atoms): 24 s on 4 vCPUs (AMD EPYC).", "VASP, optB86b-vdW single point, 5 runs (52 atoms): from 7.3 min (4 k-points, spin-polarised, light settings) to 20 min (32 k-points) on 32 vCPUs (AMD EPYC), summing to 71 min.", "The learned potential PET-OMat, finite-difference Hessian to precondition DFT's relaxation, 2 runs (52 atoms): 18 to 20 s each on 4 vCPUs (AMD EPYC).", "VASP, optB86b-vdW relaxation, 2 runs (52 atoms): 16 min (4 k-points, 4 steps) and 37 min (8 k-points, 6 steps) on 32 vCPUs.", "VASP, optB86b-vdW single point with band energies (52 atoms, 16 k-points, bands at 40 k-points): 35 min on 32 vCPUs (Intel Xeon).", "Together these used 85 vCPU-hours."]}}